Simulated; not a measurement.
{"material": "amorphous Ta₇₁Ti₁₅Sc₁₄ oxide", "family": "amorphous high-κ oxides", "design": {"base": "Ta", "second": "Sc", "second_percent": 14, "third": "Ti", "third_percent": 15, "fourth": null, "fourth_percent": 0, "nitrogen": 0}, "nominal_atomic_percent": {"O": 69.56, "Sc": 4.26, "Ta": 21.61, "Ti": 4.57}, "method": "One cell of this glass, which learned potentials quenched from the melt and DFT then relaxed. One cell's values scatter about the glass's. Springs kept the hot anions from pairing. So fast a quench leaves more disorder than a real glass has, and the composition may really crystallise or unmix. VASP then calculated the cells in r²SCAN+rVV10 at one k-point, without spin. A cell counts as relaxed if no force is over 0.15 eV/Å. A learned potential proposes how the ions follow a strain or a field, and directions in which it slides are pinned. That can leave one cell's modulus a fifth too high. The moduli are Voigt's averages, an upper bound. Neighbours are counted within 1.32 times the cation's usual distance to its three nearest anions, and their means are over the cations. The mean bond length averages each kind of bond's median. The formation energy is from the elements' crystals and molecules, whose runs had their own cutoff and k-meshes, with no correction. The electrons' responses are plain r²SCAN's. The spectrum is of independent electrons on a finer mesh, with the empty bands raised by HSE06's shift. Tauc's line is fitted where α is 30,000 to 200,000 per cm, and no gap is given where it ends well below the cells' lowest transitions. The index is at 633 nm, from ε∞ in a finite field, with that spectrum's dispersion.", "check_against_measurements": {"summary": "Against measurements on dense films and bulk glasses of oxides and oxynitrides, this method's mean error, and its root-mean-square error in a change, were: density 1% low and 5% (45 cases); Young's modulus 18% low and 21% (29 cases); index 1% high and 3% (34 cases); dielectric constant κ 3% low and 37% (76 cases); Tauc gap 13% low and 23% (31 cases, and 1 with no value). Over amorphous materials of all sorts, they were 1% high and 2% for 50 bond lengths, and 1% high and 13% for 53 coordination numbers. No formation energy or thermal conductivity was compared.", "properties": {"density": {"bar": "met", "least_change_taken_as_resolved": "12%"}, "Young's modulus": {"bar": "missed, with an error in a change of 21% (23% among films), against a bar of 11% and 64% for predicting no change", "least_change_taken_as_resolved": "26%"}, "refractive index": {"bar": "missed, with an error in a change of 4.1% among films, against a bar of 3.5% and 19% for predicting no change", "least_change_taken_as_resolved": "7%"}, "dielectric constant κ": {"bar": "missed, with an error in a change of 37% (45% among films), against a bar of 15% and 90% for predicting no change", "least_change_taken_as_resolved": "57%"}, "Tauc gap": {"bar": "missed, with an error in a change of 23%, against a bar of 9% and 39% for predicting no change", "least_change_taken_as_resolved": "26%"}, "mean bond length": {"bar": "missed, with an error in a change of 2.7% among films, against a bar of 2% and 22% for predicting no change", "least_change_taken_as_resolved": "4%"}, "mean coordination number": {"bar": "missed, with an error in a change of 13% (15% among films), against a bar of 10% and 69% for predicting no change", "least_change_taken_as_resolved": "17%"}}}, "atoms_in_the_cell": {"O": 68, "Sc": 5, "Ta": 21, "Ti": 4}, "density_g_per_cm3": 6.36, "youngs_modulus_gpa": 68.313, "mean_coordination": 5.667, "mean_bond_length_angstrom": 1.987, "formation_energy_ev_per_atom": -3.137, "bulk_modulus_gpa": 60.507, "shear_modulus_gpa": 26.037, "failures": [], "structure_from_the_learned_potential": {"cubic_cell_side_angstrom": 11.167, "positions_angstrom": {"O": [[1.219, 9.058, 3.989], [4.418, 10.516, 0.225], [0.635, 4.109, 1.259], [8.437, 9.425, 8.137], [7.44, 9.049, 5.619], [10.222, 2.364, 7.905], [7.077, 6.014, 4.574], [2.313, 10.441, 2.225], [8.184, 9.616, 1.002], [10.437, 7.939, 5.915], [0.896, 9.294, 7.11], [3.892, 2.881, 7.228], [3.002, 7.885, 6.135], [9.425, 1.993, 5.4], [10.678, 9.363, 9.318], [6.353, 2.789, 7.925], [6.461, 4.464, 1.937], [1.069, 6.317, 4.699], [7.832, 11.128, 3.637], [7.19, 3.412, 5.698], [9.711, 4.699, 5.033], [9.876, 2.654, 0.161], [10.141, 6.515, 0.793], [8.935, 7.964, 10.381], [6.945, 1.194, 0.273], [0.922, 2.044, 10.47], [4.995, 1.928, 2.26], [5.978, 3.436, 10.863], [5.112, 10.554, 2.764], [2.023, 1.386, 6.831], [1.454, 3.346, 4.847], [9.067, 7.656, 3.261], [2.087, 3.745, 9.098], [7.867, 2.396, 2.936], [6.337, 9.154, 10.544], [0.171, 0.286, 1.211], [2.459, 1.884, 1.76], [0.137, 7.119, 8.609], [4.543, 5.852, 11.038], [7.86, 0.695, 6.951], [10.638, 2.217, 2.794], [8.415, 4.334, 7.846], [5.424, 9.247, 7.738], [5.745, 10.979, 5.662], [8.25, 4.765, 10.968], [4.608, 1.243, 9.475], [9.314, 0.078, 10.231], [9.192, 4.664, 2.38], [10.759, 8.81, 1.329], [5.169, 5.633, 6.959], [3.823, 8.011, 1.134], [6.772, 6.007, 9.534], [6.434, 8.512, 3.266], [8.787, 6.9, 7.783], [4.455, 3.508, 4.943], [0.589, 4.968, 7.171], [10.467, 5.02, 9.779], [0.556, 0.469, 8.835], [3.232, 0.954, 4.305], [1.503, 6.277, 10.829], [3.089, 10.661, 8.734], [10.494, 10.854, 3.654], [6.664, 11.049, 9.084], [1.786, 8.825, 10.354], [2.814, 6.382, 8.674], [4.154, 8.333, 9.506], [7.128, 7.012, 1.093], [8.272, 2.121, 9.207]], "Sc": [[5.486, 9.086, 1.342], [0.031, 7.818, 10.669], [4.249, 7.349, 7.569], [2.626, 1.821, 8.685], [7.991, 4.352, 3.946]], "Ta": [[6.392, 1.948, 9.712], [1.252, 8.096, 5.467], [4.828, 10.275, 9.632], [3.214, 7.242, 10.745], [8.424, 2.479, 7.11], [8.14, 9.741, 10.169], [2.915, 2.322, 5.516], [1.313, 9.971, 8.817], [6.867, 10.225, 7.03], [0.724, 2.142, 1.212], [8.908, 7.905, 1.411], [10.253, 1.63, 9.688], [9.38, 1.202, 3.735], [6.367, 5.468, 0.217], [0.317, 4.764, 5.373], [5.432, 3.873, 6.505], [1.23, 5.33, 9.015], [6.51, 2.537, 1.588], [10.035, 4.567, 0.793], [8.593, 5.566, 9.122], [10.068, 8.254, 7.717]], "Ti": [[3.519, 0.521, 2.534], [6.363, 10.285, 4.08], [7.613, 7.638, 4.358], [0.471, 10.101, 2.376]]}}, "structure_relaxed_by_dft": {"cubic_cell_side_angstrom": 11.146, "positions_angstrom": {"O": [[1.255, 9.056, 3.962], [4.452, 10.505, 0.24], [0.647, 4.101, 1.274], [8.415, 9.41, 8.107], [7.44, 9.056, 5.623], [10.229, 2.429, 7.897], [7.04, 6.004, 4.591], [2.316, 10.402, 2.159], [8.135, 9.571, 0.987], [10.43, 7.925, 5.87], [0.888, 9.266, 7.108], [3.894, 2.834, 7.201], [2.997, 7.878, 6.154], [9.422, 2.01, 5.397], [10.609, 9.317, 9.323], [6.348, 2.798, 7.905], [6.444, 4.464, 1.945], [1.083, 6.306, 4.667], [7.841, 11.089, 3.613], [7.182, 3.418, 5.688], [9.688, 4.695, 5.043], [9.866, 2.651, 0.165], [10.132, 6.499, 0.831], [8.892, 7.866, 10.353], [6.948, 1.211, 0.277], [0.936, 2.046, 10.439], [4.997, 1.907, 2.279], [5.957, 3.441, 10.837], [5.117, 10.504, 2.752], [2.01, 1.351, 6.815], [1.467, 3.329, 4.826], [9.037, 7.598, 3.269], [2.094, 3.732, 9.068], [7.858, 2.39, 2.961], [6.336, 9.118, 10.461], [0.159, 0.282, 1.189], [2.478, 1.864, 1.74], [0.101, 7.083, 8.591], [4.497, 5.814, 11.007], [7.88, 0.719, 6.965], [10.63, 2.213, 2.78], [8.407, 4.36, 7.873], [5.396, 9.271, 7.726], [5.755, 11.008, 5.641], [8.229, 4.792, 10.959], [4.606, 1.238, 9.444], [9.271, 0.09, 10.208], [9.17, 4.645, 2.385], [10.695, 8.806, 1.319], [5.132, 5.619, 6.952], [3.861, 7.998, 1.138], [6.736, 6.016, 9.519], [6.45, 8.49, 3.271], [8.727, 6.906, 7.709], [4.44, 3.471, 4.91], [0.622, 4.973, 7.147], [10.448, 5.008, 9.788], [0.487, 0.453, 8.816], [3.225, 0.893, 4.28], [1.491, 6.254, 10.819], [3.043, 10.652, 8.761], [10.497, 10.828, 3.656], [6.664, 11.051, 9.07], [1.755, 8.791, 10.348], [2.798, 6.39, 8.674], [4.136, 8.333, 9.503], [7.06, 7.017, 1.094], [8.265, 2.133, 9.185]], "Sc": [[5.553, 9.039, 1.328], [0.009, 7.771, 10.667], [4.25, 7.354, 7.582], [2.64, 1.813, 8.651], [7.972, 4.356, 3.947]], "Ta": [[6.394, 1.951, 9.692], [1.261, 8.083, 5.44], [4.815, 10.272, 9.613], [3.196, 7.238, 10.742], [8.416, 2.526, 7.101], [8.146, 9.704, 10.127], [2.911, 2.276, 5.484], [1.271, 9.941, 8.823], [6.858, 10.251, 7.02], [0.742, 2.139, 1.204], [8.868, 7.862, 1.423], [10.236, 1.641, 9.653], [9.376, 1.205, 3.733], [6.322, 5.452, 0.211], [0.327, 4.754, 5.35], [5.41, 3.865, 6.479], [1.227, 5.319, 9.0], [6.505, 2.538, 1.601], [10.021, 4.55, 0.793], [8.581, 5.631, 9.134], [10.035, 8.234, 7.68]], "Ti": [[3.533, 0.482, 2.502], [6.361, 10.273, 4.071], [7.603, 7.624, 4.389], [0.469, 10.08, 2.358]]}}, "run_times": ["melt and quench on the learned potential PET-MAD-S 1.6 (with VASP's single points, to correct its pressure), 6 runs (98 to 102 atoms): 6,770 to 7,524 s each on 4 vCPUs (AMD EPYC).", "r²SCAN+rVV10 relaxation in VASP, 6 runs (98 to 102 atoms): 574 to 3,068 s each on 16 vCPUs (AMD EPYC, Intel Xeon).", "r²SCAN response to a field in VASP, 4 runs (98 to 102 atoms): 1,944 to 3,205 s each on 16 vCPUs (AMD EPYC).", "r²SCAN+rVV10 force constants in VASP, 4 runs (98 to 102 atoms): 347 to 996 s each on 16 vCPUs (AMD EPYC, Intel Xeon).", "r²SCAN+rVV10 elastic constants in VASP, 5 runs (98 to 102 atoms): 1,116 to 1,763 s each on 16 vCPUs (AMD EPYC, Intel Xeon).", "HSE06 levels in VASP, 4 runs (98 to 102 atoms): 210 to 487 s each on 16 vCPUs (AMD EPYC, Intel Xeon).", "r²SCAN optical spectrum in VASP, 4 runs (98 to 102 atoms): 606 to 1,355 s each on 16 vCPUs (AMD EPYC, Intel Xeon).", "r²SCAN+rVV10 elastic constants in VASP, with no result: 2,416 s on 16 vCPUs (AMD EPYC)."]}